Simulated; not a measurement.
{"formula": "InAl3Sb4", "space_group": "P-43m", "property": "band gap's change with temperature", "method": {"name": "the non-adiabatic theory of Allen, Heine and Cardona, with r²SCAN's electrons and harmonic phonons from displaced atoms in a supercell, and a learned potential's thermal expansion", "program": "VASP 6.6.1, with our DFT code for the Born charges, the electronic permittivity and the expansion's effect on the gap; UPET 0.3.1 for the learned potentials; phonopy 4.13.0 to test the phonons; and our own scripts for the force constants, the longest polar waves, Fröhlich's estimate and the expansion", "known_error": "In our tests on tetrahedral group IV, III–V and II–VI semiconductors, 12 slopes near 300 K were typically 12% off measurement, mostly too gentle, and 15 zero-point shifts 40% off (most against the values in Miglio et al., arXiv:2011.12765), mostly too large in size, but other crystals may err far more: in LiH the method missed nearly all of the gap's measured fall from 0 to 300 K."}, "notes": ["Each shift, and each change of the cell, is from the static crystal, whose atoms are at rest. A band edge's shift is positive upward in energy. The edges' wave vectors are the ground state's, and a real or warm crystal may order its valleys otherwise. Excitons, spin–orbit coupling and the phonons' anharmonicity are left out.", "The thermal expansion is by the quasi-harmonic approximation to first order, in the learned potential PET-OMAD, on a structure that the potential relaxed and DFT didn't. Its strains are put on the cell that is given, and DFT gives their effect on the gap.", "Such potentials' expansions are typically 10 to 20% off measurement, and sometimes far more.", "The phonons were calculated in one supercell, of 64 atoms and with one wave vector for its electrons, and interpolated to a mesh of 18×18×18, with a correction for longer polar waves.", "With Sb, spin–orbit coupling can change an edge and its shift.", "The vibrations are calculated without rVV10, in the cell that was relaxed with it.", "Fröhlich's binding, αħω, is what the field of the polar phonons alone would give a carrier at its band edge, and is only for comparison. Its mass is the square of the mean of √m over directions and over the edge's bands, a polar phonon's energy from the edge.", "The gap at 300 K is the ground state's gap without spin–orbit coupling plus the shift, so it has that gap's error.", "The remaining notes are on the crystal's structure and ground state.", "Without spin–orbit coupling, a narrow gap in r²SCAN+rVV10 of a compound of Sb, Te, Hg or Tl can be too wide as well as too narrow.", "With spin–orbit coupling a gap in r²SCAN+rVV10 is usually too narrow, so it needn't be nearer the real one than the gap without."], "caution": "Some of these results are doubtful; see the notes after them.", "structure": {"cell": {"a": 6.245}, "sites": [["In", "1a", 0, 0, 0], ["Al", "3c", 0, 0.5, 0.5], ["Sb", "4e", 0.2582, 0.2582, 0.2582]], "relaxed_in": "r²SCAN+rVV10", "starting_structure": "an ordered model of a disordered alloy, made by putting other elements into a structure from the Materials Project or the Crystallography Open Database and relaxing it with the learned potential PET-OMat"}, "values": {"slope_at_300_K_meV_per_K": -0.34, "zero_point_shift_meV": -39, "shift_at_300_K_meV": -118, "change_from_0_to_300_K_meV": -79, "band_gap_at_300_K_in_r²SCAN+rVV10_eV": 1.06, "by_vibrations_at_a_fixed_lattice": {"slope_at_300_K_meV_per_K": -0.35, "zero_point_shift_meV": -41, "shift_at_300_K_meV": -120}, "by_thermal_expansion": {"slope_at_300_K_meV_per_K": 0.01, "zero_point_shift_meV": 2, "shift_at_300_K_meV": 3}, "valence_edge_at_a_fixed_lattice": {"at": "Γ", "slope_at_300_K_meV_per_K": 0.17, "zero_point_shift_meV": 21, "shift_at_300_K_meV": 59}, "conduction_edge_at_a_fixed_lattice": {"at": "Γ", "slope_at_300_K_meV_per_K": -0.18, "zero_point_shift_meV": -21, "shift_at_300_K_meV": -62}, "frohlich_coupling": {"hole": 0.15, "electron": 0.12}, "frohlich_binding_meV": {"hole": 5, "electron": 4}, "frohlich_mass_m_e": {"hole": 0.45, "electron": 0.27}, "mean_electronic_permittivity": 11.0, "mean_static_permittivity": 12.5, "mean_polar_phonon_meV": 32, "mean_phonon_meV": 22, "rms_displacement_along_one_axis_pm": {"Al": {"0 K": 5.4, "300 K": 10.7}, "In": {"0 K": 4.2, "300 K": 11.2}, "Sb": {"0 K": 4.0, "300 K": 10.1}}, "volume_change_in_a_learned_potential_percent": {"0 K": 0.35, "300 K": 0.41}}, "ground_state": {"method": "r²SCAN+rVV10", "program": "our DFT code", "energy_above_hull_meV_per_atom": 6, "band_gap_eV": 1.18, "band_gap_with_spin_orbit_eV": 0.97, "magnetic_order": "none"}, "notes_on_the_results": {"notes": ["A second learned potential, PET-MAD, gives its own expansion, likewise of a structure that it relaxed, which moves the gap by +2 meV at 0 K and +2 meV at 300 K, with a slope of +0.005 meV/K.", "Halving that mesh moves the shifts at 0 and 300 K by 2 and 1 meV, and the slope by 0.02 meV/K.", "Another valley lies close to the conduction edge, and may shift differently.", "In VASP's runs for the vibrations, the gap between the wave vectors of the ground state's edges is 1.20 eV before any shift."]}, "run_times": {"this_property": ["Our DFT code, r²SCAN single point (8 atoms, 5×5×5 k-mesh): 8 s on 4 vCPUs (AMD EPYC).", "Our DFT code, r²SCAN DFPT permittivity and Born charges with their ground state (8 atoms, 5×5×5 k-mesh, 7×7×7 k-mesh for the density and further k-points of its own for the field's response): 26 s on 16 vCPUs (AMD EPYC).", "The learned potential PET-OMAD, relaxation, and quasi-harmonic phonons in supercells (8-atom unit cell): 50 s on 4 vCPUs (AMD EPYC).", "Our DFT code, r²SCAN+rVV10 single point, 7 runs (8 atoms, 256 k-points): 8 to 11 s each on 4 vCPUs (AMD EPYC), summing to 70 s.", "Our DFT code, r²SCAN+rVV10 single point with band energies, 10 runs (8 atoms, 54 k-points): from 5 s (bands at 2 k-points) to 12 s (bands at 26 k-points) on 4 vCPUs (AMD EPYC), summing to 93 s.", "The learned potential PET-MAD, relaxation, and quasi-harmonic phonons in supercells (8-atom unit cell): 1.8 min on 4 vCPUs (AMD EPYC)."]}}